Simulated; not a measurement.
{"formula": "Ca3Pt2Ge2", "space_group": "Pbcm", "property": "Bader charges", "method": {"name": "r²SCAN, with Bader's analysis of the density", "program": "our DFT code", "known_error": "In our tests on over 100 crystals, our DFT code's and VASP's mean charges of an element differed by 0.01 e in the median, and by about 0.3 e at most, in perchlorates, where our DFT code's match a calculation with all the electrons."}, "notes": ["Sites are numbered by element in the order of the structure's list, and are given only where an element's atoms differ by 0.05 e or more.", "A Bader charge is not an oxidation state: in a salt it's usually smaller, and in an alloy it also counts how the atoms share the space.", "Our own script averages the atoms' charges, and gives any maximum of the density on a bond between two like atoms of a non-metal or metalloid to those atoms.", "Electrons between the atoms, as in an electride, count as an atom's unless the density has a maximum there.", "The values leave out spin–orbit coupling."], "values": {"mean_charges_e": {"Ca": 1.38, "Pt": -1.37, "Ge": -0.69}, "charges_of_unlike_sites_e": {"Ge1": -0.25, "Ge2": -1.14}, "mean_basin_volumes_Å3": {"Ca": 14.3, "Pt": 28.5, "Ge": 26.8}}, "structure": {"cell": {"a": 5.619, "b": 8.152, "c": 13.397}, "sites": [["Ca", "4d", 0.1407, 0.2466, 0.25], ["Ca", "8e", 0.3646, 0.6144, 0.6038], ["Pt", "8e", 0.1261, 0.5309, 0.0896], ["Ge", "4c", 0.124, 0.25, 0], ["Ge", "4d", 0.3495, 0.5943, 0.25]], "relaxed_in": "r²SCAN", "starting_structure": "a calculated one from the Alexandria database"}, "ground_state": {"method": "r²SCAN", "program": "our DFT code", "energy_above_hull_meV_per_atom": 0, "magnetic_order": "none"}, "run_times": {"this_property": ["Our DFT code, r²SCAN single point with Bader charges (28 atoms, 150 k-points): 57 s on 16 vCPUs (Intel Xeon)."]}}